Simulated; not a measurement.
{"formula": "Y2ScVO6", "space_group": "R3", "property": "orbital make-up of the electronic states", "method": {"name": "r²SCAN+U (U = 1 eV on V), with Löwdin's projections of the states", "program": "our DFT code", "known_error": "In our tests on eleven compounds of Cr to Ni, VASP's U, which acts on other orbitals than our DFT code's, gave the d states 1 to 9 points more of the valence edge, in one made the lowest empty state another band's, and moved the d states' centre up by up to 0.4 eV and the anion's p down by up to 0.6 in the five where those were compared, while another choice of orbitals often changes a share by 10 to 60% of itself."}, "notes": ["Our DFT code projects the states on free atoms' orbitals, made orthogonal by Löwdin's method, and our own script averages over energy, so counts and shares are approximate.", "A shell's centre is the mean energy of the middle 80% of its filled states, over all its element's atoms, and its marks are the means around their 10% and 90% points. Its count includes its share of the bonds, so a formally empty shell has one too.", "What a shell has below the lowest energy that is counted, as in the 2s bands of N, O and F, is left out, so its count can be short.", "Energies are from the valence-band top, and states are counted down to −12 eV. A shell may have gaps between its marks, so its centre is a mean and needn't be a level. Weight in a distant band can pull a mark far out, and the centre too.", "The U lowers the filled states of the shell that it acts on and raises the empty ones, so these figures depend on its size.", "The shares of the highest filled and the lowest empty state are means over any states that are degenerate with them. Those within 0.3 eV can differ, since a flatter band nearby can outweigh that state.", "The rest of the states lies in shells that aren't named, such as most elements' outer s, or in no orbital, as between the atoms. Most metals' empty p shells aren't projected on, so their neighbours' counts and shares take in part of that weight.", "The d shells of Y and Sc are wide enough to take in part of the neighbours' states, so their weight in the filled states can be too high.", "The remaining notes are on the crystal's structure and ground state.", "In our tests on oxides, the gap in r²SCAN with a U missed measured ones by 0.5 eV on average, and was about as often too wide as too narrow.", "r²SCAN+U can choose the wrong magnetic order, or give one to a crystal that really has none."], "caution": "The crystal's structure or ground state is in some doubt; see the notes after the results.", "structure": {"cell": {"a": 5.496, "c": 14.077}, "sites": [["Y", "3a", 0, 0, 0], ["Y", "3a", 0, 0, 0.4969], ["Sc", "3a", 0, 0, 0.2209], ["V", "3a", 0, 0, 0.7179], ["O", "9b", 0.0639, 0.3464, 0.7876], ["O", "9b", 0.0702, 0.7121, 0.2898]], "relaxed_in": "r²SCAN+U (U = 1 eV on V)", "starting_structure": "a calculated one from the Alexandria database"}, "values": {"filled_shells": {"Y 4d": {"electrons_per_atom": 1.2, "centre_eV": -4.35, "lower_mark_eV": -5.5, "upper_mark_eV": -2.9}, "Sc 3d": {"electrons_per_atom": 1.2, "centre_eV": -4.31, "lower_mark_eV": -5.4, "upper_mark_eV": -2.7}, "V 3d": {"electrons_per_atom": 3.1, "centre_eV": -2.22, "lower_mark_eV": -5.2, "upper_mark_eV": 0.0}, "O 2p": {"electrons_per_atom": 5.0, "centre_eV": -3.77, "lower_mark_eV": -5.3, "upper_mark_eV": -2.4}}, "shares_within_0.3_eV_of_the_valence_band_top_percent": {"V 3d": 75, "O 2p": 20, "Y 4d": 2, "Sc 3d": 2, "the rest": 2}, "shares_within_0.3_eV_of_the_conduction_band_bottom_percent": {"V 3d": 81, "O 2p": 10, "Y 4d": 4, "Sc 3d": 3, "the rest": 1}, "shares_of_the_highest_filled_state_percent": {"V 3d": 74, "O 2p": 22, "Y 4d": 2, "the rest": 2}, "shares_of_the_lowest_empty_state_percent": {"V 3d": 79, "O 2p": 9, "Y 4d": 5, "Sc 3d": 5, "the rest": 2}}, "ground_state": {"method": "r²SCAN+U", "program": "our DFT code", "energy_above_hull_meV_per_atom": 59, "magnetic_order": "antiferromagnetic", "kind_of_order_is_decided_in_this_method": false}, "notes_on_the_results": {"notes": ["The remaining notes are on the crystal's structure and ground state.", "The magnetic order is undecided, since the lowest states are too close to rank with confidence.", "The gap depends on the order: in r²SCAN+U and on the same k-points, another state, with a net moment of 2.0 μB per formula unit, has a gap that is 0.07 eV narrower.", "The electrons with a U may settle in several states, and this is the lowest that a search found in this cell."]}, "run_times": {"this_property": ["Our DFT code, r²SCAN+U single point with density of states (20 atoms, 108 k-points, 864-point k-mesh for the density of states, spin-polarised): 4.6 min on 16 vCPUs (AMD EPYC)."]}}